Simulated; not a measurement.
{"guest": "H", "face": "tetragonal WSi₂(112)", "about": "H in place of W, from the face inwards. That bears on whether it gathers at the face of a growing film of WSi2, or is buried in it. The face was cut from the crystal with a = 3.23, c = 7.86 Å, with Si outermost. Its outer atoms shift off their symmetric places, in patterns that lie within 0.02 eV a cell of one another.", "method": "Plane-wave PAW DFT in VASP 6.6.1, with its usual datasets at 450 eV. rev-vdW-DF2 made the structures, from the proposals of the learned potential PET-MAD. RPBE, BEEF-vdW and r²SCAN+rVV10 are single points on those, with all lengths scaled to each one's own lattice. The face is an ideal one, in a small cell with no other defect, and energies are electronic unless they say otherwise. The slab is W20Si48, 10.4 Å thick with its lowest 20 atoms held, in a cell of 0.83 nm² by 24 Å. Its k-mesh is 3×2 shifted for structures and 4×4 shifted for energies, which are extrapolated from a Gaussian smearing of 0.2 eV, and have a dipole correction. The slab's runs have no spin, and each state was tested for a magnet from one start in rev-vdW-DF2. Against rev-vdW-DF2's, lengths are +0.5% in RPBE, +0.0% in BEEF-vdW, -0.6% in r²SCAN+rVV10. The guest is counted from ½ H2, in the gas, and the atom that it replaces from solid W, which needn't be in equilibrium with this compound.", "search": "One W atom was replaced in each of 3 of its planes. At each site, PET-MAD relaxed 32 starts up to 1.5 Å off the site, and DFT the lowest one or two that stayed within 2.4 Å of it and left the other atoms on theirs. Any structure in which whole planes of the film had slid was set aside, even if lower, since these values are for the unfaulted film. The guest may be lower between the atoms, on top of the face, or where a neighbour has filled the site, none of which is sought here, and nor is any barrier.", "known_errors": ["Our check against measurements, mostly quoted ones, had only lone atoms in pure metals, with no halogen and only two on a lattice site. It added the interstitials' zero-point energies. For the deepest H's energy against the enthalpy of solution in the bulk, in 14 cases (H), rev-vdW-DF2 was off by a mean 0.11 eV (24% of their mean size), and by 21% in the changes between them, which met our mark. The first figure is 42% in RPBE, 52% in BEEF-vdW and 23% in r²SCAN+rVV10. For the face's state against the deepest, beside the enthalpy of segregation, in 15 cases (C, S, Si and H), rev-vdW-DF2 was off by a mean 0.29 eV (23% of their mean size), and by 56% in the changes between them, which missed our mark. The first figure is 25% in RPBE, 25% in BEEF-vdW and 30% in r²SCAN+rVV10. Those on a lattice site were off by 0.70 eV (50%) and 0.75 eV (79%), against measurements that we had marked beforehand as weak.", "In random samples, the differences between a case's states and tops moved by a mean 0.01 eV (1% of their mean size) and at most 0.10 eV, in 174 cases, with two more k-points each way in rev-vdW-DF2. Lone atoms' formation energies then moved by a mean 0.01 eV (1% of their mean size) and at most 0.14 eV, in 171 cases. The Bader charges' grid wasn't tested.", "Our DFT code, a second code with its own datasets, differed on the energies between states and tops by a mean 0.02 eV (1% of their mean size) and at most 0.14 eV, in 122 cases, and in r²SCAN+rVV10 by a mean 0.02 eV (1% of their mean size) and at most 0.15 eV, in 122 cases. It didn't repeat the formation energies.", "On lattice sites, a larger slab moved those differences in rev-vdW-DF2 by a mean 0.11 eV (13% of their mean size) and at most 0.53 eV, in 18 cases, and the formation energies by a mean 0.09 eV (5% of their mean size) and at most 0.59 eV, in 20 cases.", "Between the atoms, a larger slab moved those differences in rev-vdW-DF2 by a mean 0.08 eV (4% of their mean size) and at most 0.37 eV, in 9 cases, and the formation energies by a mean 0.05 eV (4% of their mean size) and at most 0.20 eV, in 9 cases.", "With three times the starts, on the same potential, 1 of 119 states and 1 of 15 tops were new or over 0.05 eV lower."], "sites": [{"site_under_the_outermost_atoms_Å": 1.2, "the_guest_lies": "at the side of the vacancy, whose own cost these energies include", "formation_energy_eV": {"rev-vdW-DF2": 2.57, "RPBE": 2.76, "BEEF-vdW": 2.81, "r²SCAN+rVV10": 2.88, "range": "0.31 eV, 11% of their mean size", "signs": "agree"}, "energy_over_that_at_5.1_Å_eV": {"rev-vdW-DF2": -0.71, "RPBE": -0.61, "BEEF-vdW": -0.82, "r²SCAN+rVV10": -0.71, "range": "0.21 eV, 29% of their mean size", "signs": "agree"}, "in_rev-vdW-DF2": {"move_off_the_site_Å": 1.8, "height_over_the_clean_face's_outermost_atoms_Å": -0.29, "nearest_neighbours_Å": {"Si": [1.65, 1.81]}, "bader_charge_e": -0.63, "largest_move_of_a_film_atom_Å": 0.5, "it_and_its_neighbours_Å": "H 0.00 0.00 -0.29; Si 0.74 -1.46 -0.51; Si 0.84 0.67 -1.74"}}, {"site_under_the_outermost_atoms_Å": 3.1, "the_guest_lies": "at the side of the vacancy, whose own cost these energies include", "formation_energy_eV": {"rev-vdW-DF2": 2.77, "RPBE": 2.88, "BEEF-vdW": 3.1, "r²SCAN+rVV10": 3.02, "range": "0.33 eV, 11% of their mean size", "signs": "agree"}, "energy_over_that_at_5.1_Å_eV": {"rev-vdW-DF2": -0.5, "RPBE": -0.49, "BEEF-vdW": -0.53, "r²SCAN+rVV10": -0.56, "range": "0.07 eV, 13% of their mean size", "signs": "agree"}, "in_rev-vdW-DF2": {"move_off_the_site_Å": 1.21, "height_over_the_clean_face's_outermost_atoms_Å": -3.71, "nearest_neighbours_Å": {"Si": [1.54]}, "bader_charge_e": -0.6, "largest_move_of_a_film_atom_Å": 0.55, "it_and_its_neighbours_Å": "H 0.00 0.00 -3.71; Si 0.01 1.34 -4.48"}}, {"site_under_the_outermost_atoms_Å": 5.1, "the_guest_lies": "at the side of the vacancy, whose own cost these energies include", "formation_energy_eV": {"rev-vdW-DF2": 3.28, "RPBE": 3.37, "BEEF-vdW": 3.63, "r²SCAN+rVV10": 3.59, "range": "0.35 eV, 10% of their mean size", "signs": "agree"}, "in_rev-vdW-DF2": {"move_off_the_site_Å": 1.22, "height_over_the_clean_face's_outermost_atoms_Å": -5.75, "nearest_neighbours_Å": {"Si": [1.55]}, "bader_charge_e": -0.6, "largest_move_of_a_film_atom_Å": 0.22, "it_and_its_neighbours_Å": "H 0.00 0.00 -5.75; Si 0.00 1.35 -6.52"}}], "doubts": ["Some of these results are doubtful; see the notes after them."], "notes_on_the_results": {"doubts": ["The state at 1.2 Å isn't the lowest that was found. A structure with the guest over 2.4 Å from the site lies 0.44 eV lower, in rev-vdW-DF2 on the structures' mesh, and such structures weren't sought for themselves."]}, "run_times": ["rev-vdW-DF2 single points on a crystal at several volumes in VASP, 2 runs (1 to 3 atoms): 327 to 403 s each on 16 vCPUs (AMD EPYC, Intel Xeon).", "RPBE single points on a crystal at several volumes in VASP, 2 runs (1 to 3 atoms): 21 to 76 s each on 16 vCPUs (AMD EPYC, Intel Xeon).", "BEEF-vdW single points on a crystal at several volumes in VASP, 2 runs (1 to 3 atoms): 228 to 552 s each on 16 vCPUs (AMD EPYC, Intel Xeon).", "r²SCAN+rVV10 single points on a crystal at several volumes in VASP, 2 runs (1 to 3 atoms): 94 to 250 s each on 16 vCPUs (AMD EPYC).", "a search with the learned potential PET-MAD, 4 runs (68 atoms): 49 to 108 s each on 16 vCPUs (AMD EPYC, Intel Xeon).", "rev-vdW-DF2 relaxation of a slab in VASP, with the learned potential PET-MAD choosing the steps, 9 runs (68 atoms): 526 to 835 s each on 16 vCPUs (AMD EPYC, Intel Xeon).", "rev-vdW-DF2 single point on a slab in VASP, with Bader's charges by critic2, 10 runs (68 atoms): 410 to 1,537 s each on 16 vCPUs (AMD EPYC, Intel Xeon).", "RPBE, BEEF-vdW and r²SCAN+rVV10 single points on a slab in VASP, 4 runs (68 atoms): 2,910 to 4,322 s each on 16 vCPUs (AMD EPYC).", "rev-vdW-DF2 test for spin in VASP, 4 runs (68 atoms): 684 to 1,015 s each on 16 vCPUs (AMD EPYC, Intel Xeon).", "rev-vdW-DF2 relaxation of a molecule, and its single points in four functionals, in VASP (2 atoms): 132 s on 16 vCPUs (AMD EPYC)."]}